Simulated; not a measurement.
{"formula": "Ba2InGaO5", "space_group": "Imma", "property": "Bader charges", "method": {"name": "r²SCAN, with Bader's analysis of the density", "program": "our DFT code", "known_error": "In our tests on over 100 crystals, our DFT code's and VASP's mean charges of an element differed by 0.01 e in the median, and by about 0.3 e at most, in perchlorates, where our DFT code's match a calculation with all the electrons."}, "notes": ["A Bader charge is not an oxidation state: in a salt it's usually smaller, and in an alloy it also counts how the atoms share the space.", "Our own script averages the atoms' charges, and gives any maximum of the density on a bond between two like atoms of a non-metal or metalloid to those atoms.", "The remaining notes are on the crystal's structure and ground state.", "The gap of an oxide of Zn, Cd, In or tetravalent Sn in r²SCAN is often half the real one."], "values": {"mean_charges_e": {"Ba": 1.57, "In": 1.93, "Ga": 1.87, "O": -1.39}, "mean_basin_volumes_Å3": {"Ba": 23.5, "In": 11.5, "Ga": 9.2, "O": 14.8}}, "structure": {"cell": {"a": 5.939, "b": 15.535, "c": 6.136}, "sites": [["Ba", "8h", 0, 0.1191, 0.5057], ["In", "4a", 0, 0, 0], ["Ga", "4e", 0, 0.25, 0.0651], ["O", "4c", 0.25, 0.25, 0.25], ["O", "8g", 0.25, 0.0113, 0.25], ["O", "8h", 0, 0.1459, 0.9296]], "relaxed_in": "r²SCAN", "starting_structure": "a calculated one from the Materials Project"}, "ground_state": {"method": "r²SCAN", "program": "our DFT code", "energy_above_hull_meV_per_atom": 0, "magnetic_order": "none"}, "notes_on_the_results": {"notes": ["The remaining notes are on the crystal's structure and ground state.", "The crystal's relaxation began in space group Ima2 with 18 atoms in the primitive cell, and ended within 0.03 Å of the higher symmetry of space group Imma."]}, "run_times": {"this_property": ["Our DFT code, r²SCAN single point with Bader charges (18 atoms, 144 k-points): 20 s on 4 vCPUs (AMD EPYC)."]}}